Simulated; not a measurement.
{"formula": "Sc2Se3", "space_group": "Immm", "property": "band gap under pressure", "method": {"name": "r²SCAN, from cells of slightly less and more volume with the shape and atoms relaxed, at 0 K", "program": "dft", "known_error": "In our tests of r²SCAN on nine mostly stiff crystals without moments, the gap's dE/d ln V was on average 1.0 eV from the measured one and its dE/dP 7 meV per GPa, though a soft crystal's error per GPa can be many times that."}, "caution": "Some of these results are doubtful; see the notes after them.", "structure": {"cell": {"a": 3.825, "b": 5.39, "c": 11.889}, "sites": [["Sc", "4i", 0, 0, 0.161], ["Se", "2b", 0, 0.5, 0.5], ["Se", "4j", 0.5, 0, 0.3193]], "relaxed_in": "r²SCAN", "starting_structure": "a calculated one from the Materials Project"}, "values": {"gap_slope_with_pressure_meV_per_GPa": -65.5, "gap_slope_with_log_volume_eV": 3.23, "least_direct_gap_slope_with_log_volume_eV": -0.07, "hydrostatic_bulk_modulus_GPa": 49.3}, "ground_state": {"method": "r²SCAN", "program": "dft", "energy_above_hull_meV_per_atom": 27, "band_gap_eV": 0.99, "magnetic_order": "none"}, "notes_on_the_results": {"notes": ["With 2% less and more volume (steps of 0.02 in ln V), and the shape and atoms relaxed, the pressure changes by +1.02 and −0.95 GPa, which is a bulk modulus of 49.3 GPa. Each 1% of volume changes a by 0.25%, b by 0.20% and c by 0.55%.", "The r²SCAN gap changes by −67 meV when squeezed and by +62 meV when stretched, so dE/d ln V is 3.23 eV and dE/dP is −65.5 meV per GPa.", "The least direct gap changes by +1 meV when squeezed and by −2 meV when stretched, so its dE/d ln V is −0.07 eV and its dE/dP is 1.4 meV per GPa.", "A slope of under 1 eV in the volume is within the method's error, so even its sign is unsure.", "The remaining notes are on the crystal's structure and ground state.", "The crystal lies 27 meV per atom above another structure of this formula, one from the Materials Project in space group Fddd.", "At its size, the gap in r²SCAN is typically 20 to 40% too narrow, by our tests, and can be under half the real one."]}, "run_times": {"this_property": ["r²SCAN relaxation in a fixed cell, 6 runs (5 atoms, 320 k-points): from 10 s (1 step) to 18 s (4 steps) on 4 vCPUs (AMD EPYC), summing to 83 s.", "r²SCAN single point with band energies, 3 runs (5 atoms): from 8 s (72 k-points, bands at 43 k-points) to 9 s (200 k-points, bands at 43 k-points) on 4 vCPUs (AMD EPYC), summing to 26 s.", "Together these used 7.3 vCPU-minutes."]}}